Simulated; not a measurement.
{"formula": "Ba3Sr3Bi2N2", "space_group": "P6_3/mmc", "property": "spin–orbit splittings at the band edges", "method": {"name": "r²SCAN with spin–orbit coupling", "program": "dft", "known_error": "In our tests on 11 semiconductors with no atom heavier than tellurium, r²SCAN's split-off energies were typically 5% under the measured ones (in Carrier and Wei, arXiv:cond-mat/0403409), while its gaps are usually too narrow, and its spin splittings have had only one test against measurement (Sakano et al., arXiv:1205.3005)."}, "notes": ["The bands, and so the gap, were made self-consistent with spin–orbit coupling, with no atom moved.", "The crystal has an inversion, which with time reversal keeps every level twofold, so no band's spins are split.", "The remaining notes are on the crystal's structure and ground state.", "The ground state's two gaps alone don't show whether spin–orbit coupling has inverted the bands.", "Without spin–orbit coupling, the gap in r²SCAN+rVV10 of a compound of Pb, Bi or Po can be far wider than the real one, as it is in PbTe and Bi₂Te₃.", "With spin–orbit coupling a gap in r²SCAN+rVV10 is usually too narrow, unless the bands are inverted, so it needn't be nearer the real one than the gap without."], "caution": "Some of these results are doubtful; see the notes after them.", "values": {"r²SCAN_gap_without_the_coupling_eV": 1.0, "r²SCAN_gap_with_the_coupling_eV": 0.74, "valence_top_at": "Γ", "conduction_bottom_at": "Γ", "valence_spin_splitting_meV": 0, "valence_spin_splitting_coefficient_α_eV_Å": 0, "conduction_spin_splitting_meV": 0, "conduction_spin_splitting_coefficient_α_eV_Å": 0}, "structure": {"cell": {"a": 7.496, "c": 12.632}, "sites": [["Ba", "6h", 0.8261, 0.6522, 0.25], ["Sr", "6g", 0.5, 0, 0], ["Bi", "2a", 0, 0, 0], ["Bi", "2c", "1/3", "2/3", 0.25], ["N", "4f", "1/3", "2/3", 0.6143]], "relaxed_in": "r²SCAN+rVV10", "starting_structure": "a calculated one from the Materials Project"}, "ground_state": {"method": "r²SCAN+rVV10", "program": "dft", "energy_above_hull_meV_per_atom": 11, "magnetic_order": "none"}, "notes_on_the_results": {"notes": ["In so narrow a gap the coupling may have inverted the bands, which this calculation doesn't check.", "Without the coupling, the valence edge at Γ has three levels within 163 meV. With it, the second pair of levels there lies 50 meV lower than the first, and the third 694 meV lower. The closest fit to one threefold level has a split-off energy of 657 meV. That doesn't count as a value, since without the coupling another level lies 529 meV lower, and the coupling here may be strong enough to mingle the two.", "Without the coupling, the conduction edge isn't a threefold level that lies clear of the other bands, so it gets no split-off energy."]}, "run_times": {"this_property": ["r²SCAN single point, 2 runs (20 atoms): 11 s (18 k-points) and 11 s (75 k-points) on 4 vCPUs.", "r²SCAN single point with band energies, 2 runs (20 atoms, 18 k-points): 16 s (bands at 21 k-points) and 16 s (bands at 3 k-points) on 4 vCPUs.", "r²SCAN+SOC single point with band energies (20 atoms, 18 k-points, with a search for the band edges over many further k-points): 26 s on 16 vCPUs (AMD EPYC).", "Together these used 11 vCPU-minutes."]}}